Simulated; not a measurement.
{"formula": "MoCl3", "space_group": "C2/m", "property": "band gap", "method": {"name": "HSE06, without phonons or spin–orbit coupling", "program": "dft", "known_error": "In our one test on a magnet of a 4d or 5d metal HSE06's gap was about 2 eV wider than the measured one, and in 44 magnetic insulators of 3d metals it missed by 0.7 eV on average."}, "notes": ["HSE06's band edges were sought on its k-mesh, at points where the ground state's bands lie at or near their edges, and where its own levels pointed to a narrower gap. So a place that symmetry doesn't fix is usually taken from those bands, and is only rough.", "Excitations within a partly filled d shell can absorb light far below this gap.", "An atomic sphere holds only a third to three quarters of a 4d or 5d ion's spin.", "Coordinates of k are in the reciprocal axes of the conventional cell.", "The remaining notes are on the crystal's structure and ground state.", "r²SCAN+U+rVV10 can choose the wrong magnetic order, or give one to a crystal that really has none."], "caution": "The crystal's structure or ground state is in some doubt; see the notes after the results.", "values": {"band_gap_eV": 3.57, "gap_type": "indirect", "valence_top_at": "zone-boundary point k = (0, 1, 0)", "conduction_bottom_at": "near k = (0.33, 1, −0.33)", "least_direct_gap_eV": 3.63, "least_direct_gap_at": "zone-boundary point k = (0, 1, 0)", "sizes_of_the_largest_moments_within_atomic_spheres_μB": {"Mo": 2.08}}, "structure": {"cell": {"a": 6.196, "b": 10.726, "c": 6.207, "beta": 109.05}, "sites": [["Mo", "4g", 0, 0.1664, 0], ["Cl", "4i", 0.2338, 0, 0.2421], ["Cl", "8j", 0.2503, 0.328, 0.2399]], "relaxed_in": "r²SCAN+U+rVV10 (U = 2.7 eV on Mo)", "starting_structure": "a calculated one from the Materials Project"}, "ground_state": {"method": "r²SCAN+U+rVV10", "program": "dft", "energy_above_hull_meV_per_atom": 0, "band_gap_eV": 3.7, "magnetic_order": "antiferromagnetic"}, "notes_on_the_results": {"notes": ["The remaining notes are on the crystal's structure and ground state.", "A U works against bonds between atoms of Mo or W, and favours moments in their place. In this crystal, atoms of Mo or W have moments, and their polyhedra share edges or faces. Not all such neighbours really bond. But if these do, their moments, their couplings and the gap may be false, and a form with shorter bonds may be more stable.", "The gap in r²SCAN+U+rVV10 may be too narrow, but a U on Mo or W can also open a gap in a crystal that is really a metal."]}, "run_times": {"this_property": ["HSE06 single point with band energies (8 atoms, 3×3×3 k-mesh, bands at 9 k-points, spin-polarised): 22 s on 16 vCPUs (AMD EPYC).", "PBEsol+U single point (8 atoms, 18 k-points, spin-polarised): 7 s on 4 vCPUs (AMD EPYC).", "HSE06 single point (8 atoms, 3×3×3 k-mesh, spin-polarised): 11 s on 16 vCPUs (AMD EPYC).", "Together these used 9.3 vCPU-minutes."]}}